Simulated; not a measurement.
{"series": "A molecule breaks one of a surface atom's bonds (the etchant: HX; the proton's relay: none; the surface: Si(100)-(2×1), with one X on each dimer atom; the site: 1; the bond: to *O (a back bond); the atom's end groups: X; the atom's bonds to the solid: 3; the O atoms in its back bonds: 1)", "what_changes": "the halogen X", "about": "These values are gathered from the members' own records, and the series may have further members that aren't given here. A pair of members is compared in the methods that have both. The methods disagree on it if two put it in opposite orders, each by more than any stated margin, and it's otherwise too close to tell if one is within that margin. Signs are counted likewise. A percentage is null where the mean size is within the margin. Agreement between methods doesn't show that they're right.", "quantities": [{"quantity": "the barrier from the lowest earlier minimum on the surface to the saddle, in eV", "methods_and_checks": ["Plane-wave PAW DFT on slabs in VASP 6.6.1, with no zero-point terms. A learned potential proposed the structures, r²SCAN+rVV10 converged them, and any other method is a single point on those. Where 17 saddles from the same search were set against experiments, mostly for small molecules on silicon and metals, r²SCAN+rVV10's energy from the gas was off by 0.38 eV on average (70% of their mean size), and too low in 16. Against seven measured activation energies of eliminations from silanes, halodisilanes and germanes in the gas, r²SCAN+rVV10 with zero-point terms was off by 0.18 eV on average (8%), and missed our mark on the changes between like reactions (0.28 eV off, or about 100% of their mean size). On those molecules ωB97M-V (7%) and CCSD(T) (5%) met our marks. The highest step of one atom's removal didn't predict the measured activation energies of eight whole etches of Si and SiO₂, and missed our mark. Three of those, all by halogens or their atoms, had a stage for which no path to a stable product was found, and the other five were off by 0.8 eV on average (about 80%). These checks, and any counts of repeated searches, are from calculations in our DFT code, another code. The quickest 26 of 28 steps that were searched afresh in both codes had the same sort of outcome, though in one a search found only a part of the path. Their r²SCAN+rVV10 barriers and other energies differed by a mean 0.018 eV (under 2%), and by at most 0.05 eV but for two reaction energies (0.13 and 0.28 eV), whose searches probably found different products. The other 2 weren't compared. RPBE has no dispersion term, so can put a state that dispersion binds, as it does a large adsorbed molecule, far too high. The methods' agreement is therefore also counted without it. A value “on a cluster” is a hybrid's on the slab, corrected to the named method on a cluster that is cut from it, and so isn't independent of that hybrid's."], "members": [{"member": "F", "note": "The bond may stay as a dative one, so this is an addition across it.", "r²SCAN+rVV10": 1.13, "CCSD(T) on a cluster": 1.35, "HSE06-D3(BJ)": 1.21, "rev-vdW-DF2": 1.05, "RPBE": 1.13, "ωB97M-V on a cluster": 1.23}, {"member": "Cl", "note": "The bond may stay as a dative one, so this is an addition across it.", "r²SCAN+rVV10": 1.26, "CCSD(T) on a cluster": 1.46, "HSE06-D3(BJ)": 1.3, "rev-vdW-DF2": 1.12, "RPBE": 1.85, "ωB97M-V on a cluster": 1.31}], "agreement": {"margin": 0.03, "all methods but CCSD(T) on a cluster and RPBE and ωB97M-V on a cluster": {"on_each_member's_sign": {"agree": 2, "disagree": 0}, "on_each_pair's_order": {"agree": 1, "disagree": 0}}, "all methods": {"on_each_member's_sign": {"agree": 2, "disagree": 0}, "on_each_pair's_order": {"agree": 1, "disagree": 0}}, "HSE06-D3(BJ) against r²SCAN+rVV10": {"on_each_member's_sign": {"agree": 2, "disagree": 0}, "on_each_pair's_order": {"agree": 1, "disagree": 0}, "mean_difference": 0.06, "mean_absolute_difference_as_percent_of_the_mean_size": 5.0, "mean_absolute_difference_in_changes_between_members_as_percent_of_their_mean_size": 30.8}, "rev-vdW-DF2 against r²SCAN+rVV10": {"on_each_member's_sign": {"agree": 2, "disagree": 0}, "on_each_pair's_order": {"agree": 1, "disagree": 0}, "mean_difference": -0.11, "mean_absolute_difference_as_percent_of_the_mean_size": 9.2, "mean_absolute_difference_in_changes_between_members_as_percent_of_their_mean_size": 46.2}, "CCSD(T) on a cluster against r²SCAN+rVV10": {"on_each_member's_sign": {"agree": 2, "disagree": 0}, "on_each_pair's_order": {"agree": 1, "disagree": 0}, "mean_difference": 0.21, "mean_absolute_difference_as_percent_of_the_mean_size": 17.6, "mean_absolute_difference_in_changes_between_members_as_percent_of_their_mean_size": 15.4}, "RPBE against r²SCAN+rVV10": {"on_each_member's_sign": {"agree": 2, "disagree": 0}, "on_each_pair's_order": {"agree": 1, "disagree": 0}, "mean_difference": 0.295, "mean_absolute_difference_as_percent_of_the_mean_size": 24.7, "mean_absolute_difference_in_changes_between_members_as_percent_of_their_mean_size": 453.8}, "ωB97M-V on a cluster against r²SCAN+rVV10": {"on_each_member's_sign": {"agree": 2, "disagree": 0}, "on_each_pair's_order": {"agree": 1, "disagree": 0}, "mean_difference": 0.075, "mean_absolute_difference_as_percent_of_the_mean_size": 6.3, "mean_absolute_difference_in_changes_between_members_as_percent_of_their_mean_size": 38.5}}}, {"quantity": "the largest rise on the whole way from the reactants to the products, any desorption included, in eV", "methods_and_checks": ["Plane-wave PAW DFT on slabs in VASP 6.6.1, with no zero-point terms. A learned potential proposed the structures, r²SCAN+rVV10 converged them, and any other method is a single point on those. Where 17 saddles from the same search were set against experiments, mostly for small molecules on silicon and metals, r²SCAN+rVV10's energy from the gas was off by 0.38 eV on average (70% of their mean size), and too low in 16. Against seven measured activation energies of eliminations from silanes, halodisilanes and germanes in the gas, r²SCAN+rVV10 with zero-point terms was off by 0.18 eV on average (8%), and missed our mark on the changes between like reactions (0.28 eV off, or about 100% of their mean size). On those molecules ωB97M-V (7%) and CCSD(T) (5%) met our marks. The highest step of one atom's removal didn't predict the measured activation energies of eight whole etches of Si and SiO₂, and missed our mark. Three of those, all by halogens or their atoms, had a stage for which no path to a stable product was found, and the other five were off by 0.8 eV on average (about 80%). These checks, and any counts of repeated searches, are from calculations in our DFT code, another code. The quickest 26 of 28 steps that were searched afresh in both codes had the same sort of outcome, though in one a search found only a part of the path. Their r²SCAN+rVV10 barriers and other energies differed by a mean 0.018 eV (under 2%), and by at most 0.05 eV but for two reaction energies (0.13 and 0.28 eV), whose searches probably found different products. The other 2 weren't compared. RPBE has no dispersion term, so can put a state that dispersion binds, as it does a large adsorbed molecule, far too high. The methods' agreement is therefore also counted without it. A value “on a cluster” is a hybrid's on the slab, corrected to the named method on a cluster that is cut from it, and so isn't independent of that hybrid's."], "members": [{"member": "F", "note": "The bond may stay as a dative one, so this is an addition across it.", "r²SCAN+rVV10": 1.13, "CCSD(T) on a cluster": 1.35, "HSE06-D3(BJ)": 1.21, "rev-vdW-DF2": 1.05, "RPBE": 1.13, "ωB97M-V on a cluster": 1.23}, {"member": "Cl", "note": "The bond may stay as a dative one, so this is an addition across it.", "r²SCAN+rVV10": 1.26, "CCSD(T) on a cluster": 1.46, "HSE06-D3(BJ)": 1.3, "rev-vdW-DF2": 1.12, "RPBE": 1.88, "ωB97M-V on a cluster": 1.31}], "agreement": {"margin": 0.03, "all methods but CCSD(T) on a cluster and RPBE and ωB97M-V on a cluster": {"on_each_member's_sign": {"agree": 2, "disagree": 0}, "on_each_pair's_order": {"agree": 1, "disagree": 0}}, "all methods": {"on_each_member's_sign": {"agree": 2, "disagree": 0}, "on_each_pair's_order": {"agree": 1, "disagree": 0}}, "HSE06-D3(BJ) against r²SCAN+rVV10": {"on_each_member's_sign": {"agree": 2, "disagree": 0}, "on_each_pair's_order": {"agree": 1, "disagree": 0}, "mean_difference": 0.06, "mean_absolute_difference_as_percent_of_the_mean_size": 5.0, "mean_absolute_difference_in_changes_between_members_as_percent_of_their_mean_size": 30.8}, "rev-vdW-DF2 against r²SCAN+rVV10": {"on_each_member's_sign": {"agree": 2, "disagree": 0}, "on_each_pair's_order": {"agree": 1, "disagree": 0}, "mean_difference": -0.11, "mean_absolute_difference_as_percent_of_the_mean_size": 9.2, "mean_absolute_difference_in_changes_between_members_as_percent_of_their_mean_size": 46.2}, "CCSD(T) on a cluster against r²SCAN+rVV10": {"on_each_member's_sign": {"agree": 2, "disagree": 0}, "on_each_pair's_order": {"agree": 1, "disagree": 0}, "mean_difference": 0.21, "mean_absolute_difference_as_percent_of_the_mean_size": 17.6, "mean_absolute_difference_in_changes_between_members_as_percent_of_their_mean_size": 15.4}, "RPBE against r²SCAN+rVV10": {"on_each_member's_sign": {"agree": 2, "disagree": 0}, "on_each_pair's_order": {"agree": 1, "disagree": 0}, "mean_difference": 0.31, "mean_absolute_difference_as_percent_of_the_mean_size": 25.9, "mean_absolute_difference_in_changes_between_members_as_percent_of_their_mean_size": 476.9}, "ωB97M-V on a cluster against r²SCAN+rVV10": {"on_each_member's_sign": {"agree": 2, "disagree": 0}, "on_each_pair's_order": {"agree": 1, "disagree": 0}, "mean_difference": 0.075, "mean_absolute_difference_as_percent_of_the_mean_size": 6.3, "mean_absolute_difference_in_changes_between_members_as_percent_of_their_mean_size": 38.5}}}, {"quantity": "the saddle's energy from the gas, in eV", "methods_and_checks": ["Plane-wave PAW DFT on slabs in VASP 6.6.1, with no zero-point terms. A learned potential proposed the structures, r²SCAN+rVV10 converged them, and any other method is a single point on those. Where 17 saddles from the same search were set against experiments, mostly for small molecules on silicon and metals, r²SCAN+rVV10's energy from the gas was off by 0.38 eV on average (70% of their mean size), and too low in 16. Against seven measured activation energies of eliminations from silanes, halodisilanes and germanes in the gas, r²SCAN+rVV10 with zero-point terms was off by 0.18 eV on average (8%), and missed our mark on the changes between like reactions (0.28 eV off, or about 100% of their mean size). On those molecules ωB97M-V (7%) and CCSD(T) (5%) met our marks. The highest step of one atom's removal didn't predict the measured activation energies of eight whole etches of Si and SiO₂, and missed our mark. Three of those, all by halogens or their atoms, had a stage for which no path to a stable product was found, and the other five were off by 0.8 eV on average (about 80%). These checks, and any counts of repeated searches, are from calculations in our DFT code, another code. The quickest 26 of 28 steps that were searched afresh in both codes had the same sort of outcome, though in one a search found only a part of the path. Their r²SCAN+rVV10 barriers and other energies differed by a mean 0.018 eV (under 2%), and by at most 0.05 eV but for two reaction energies (0.13 and 0.28 eV), whose searches probably found different products. The other 2 weren't compared. RPBE has no dispersion term, so can put a state that dispersion binds, as it does a large adsorbed molecule, far too high. The methods' agreement is therefore also counted without it. A value “on a cluster” is a hybrid's on the slab, corrected to the named method on a cluster that is cut from it, and so isn't independent of that hybrid's."], "members": [{"member": "F", "note": "The bond may stay as a dative one, so this is an addition across it.", "r²SCAN+rVV10": 0.69, "CCSD(T) on a cluster": 1.01, "HSE06-D3(BJ)": 0.87, "rev-vdW-DF2": 0.68, "RPBE": 1.12, "ωB97M-V on a cluster": 0.87}, {"member": "Cl", "note": "The bond may stay as a dative one, so this is an addition across it.", "r²SCAN+rVV10": 1.12, "CCSD(T) on a cluster": 1.32, "HSE06-D3(BJ)": 1.13, "rev-vdW-DF2": 0.97, "RPBE": 1.88, "ωB97M-V on a cluster": 1.17}], "agreement": {"margin": 0.03, "all methods but CCSD(T) on a cluster and RPBE and ωB97M-V on a cluster": {"on_each_member's_sign": {"agree": 2, "disagree": 0}, "on_each_pair's_order": {"agree": 1, "disagree": 0}}, "all methods": {"on_each_member's_sign": {"agree": 2, "disagree": 0}, "on_each_pair's_order": {"agree": 1, "disagree": 0}}, "HSE06-D3(BJ) against r²SCAN+rVV10": {"on_each_member's_sign": {"agree": 2, "disagree": 0}, "on_each_pair's_order": {"agree": 1, "disagree": 0}, "mean_difference": 0.095, "mean_absolute_difference_as_percent_of_the_mean_size": 10.5, "mean_absolute_difference_in_changes_between_members_as_percent_of_their_mean_size": 39.5}, "rev-vdW-DF2 against r²SCAN+rVV10": {"on_each_member's_sign": {"agree": 2, "disagree": 0}, "on_each_pair's_order": {"agree": 1, "disagree": 0}, "mean_difference": -0.08, "mean_absolute_difference_as_percent_of_the_mean_size": 8.8, "mean_absolute_difference_in_changes_between_members_as_percent_of_their_mean_size": 32.6}, "CCSD(T) on a cluster against r²SCAN+rVV10": {"on_each_member's_sign": {"agree": 2, "disagree": 0}, "on_each_pair's_order": {"agree": 1, "disagree": 0}, "mean_difference": 0.26, "mean_absolute_difference_as_percent_of_the_mean_size": 28.7, "mean_absolute_difference_in_changes_between_members_as_percent_of_their_mean_size": 27.9}, "RPBE against r²SCAN+rVV10": {"on_each_member's_sign": {"agree": 2, "disagree": 0}, "on_each_pair's_order": {"agree": 1, "disagree": 0}, "mean_difference": 0.595, "mean_absolute_difference_as_percent_of_the_mean_size": 65.7, "mean_absolute_difference_in_changes_between_members_as_percent_of_their_mean_size": 76.7}, "ωB97M-V on a cluster against r²SCAN+rVV10": {"on_each_member's_sign": {"agree": 2, "disagree": 0}, "on_each_pair's_order": {"agree": 1, "disagree": 0}, "mean_difference": 0.115, "mean_absolute_difference_as_percent_of_the_mean_size": 12.7, "mean_absolute_difference_in_changes_between_members_as_percent_of_their_mean_size": 30.2}}}, {"quantity": "the adsorption energy, in eV", "methods_and_checks": ["Plane-wave PAW DFT on slabs in VASP 6.6.1, with no zero-point terms. A learned potential proposed the structures, r²SCAN+rVV10 converged them, and any other method is a single point on those. Where 17 saddles from the same search were set against experiments, mostly for small molecules on silicon and metals, r²SCAN+rVV10's energy from the gas was off by 0.38 eV on average (70% of their mean size), and too low in 16. Against seven measured activation energies of eliminations from silanes, halodisilanes and germanes in the gas, r²SCAN+rVV10 with zero-point terms was off by 0.18 eV on average (8%), and missed our mark on the changes between like reactions (0.28 eV off, or about 100% of their mean size). On those molecules ωB97M-V (7%) and CCSD(T) (5%) met our marks. The highest step of one atom's removal didn't predict the measured activation energies of eight whole etches of Si and SiO₂, and missed our mark. Three of those, all by halogens or their atoms, had a stage for which no path to a stable product was found, and the other five were off by 0.8 eV on average (about 80%). These checks, and any counts of repeated searches, are from calculations in our DFT code, another code. The quickest 26 of 28 steps that were searched afresh in both codes had the same sort of outcome, though in one a search found only a part of the path. Their r²SCAN+rVV10 barriers and other energies differed by a mean 0.018 eV (under 2%), and by at most 0.05 eV but for two reaction energies (0.13 and 0.28 eV), whose searches probably found different products. The other 2 weren't compared. RPBE has no dispersion term, so can put a state that dispersion binds, as it does a large adsorbed molecule, far too high. The methods' agreement is therefore also counted without it. A value “on a cluster” is a hybrid's on the slab, corrected to the named method on a cluster that is cut from it, and so isn't independent of that hybrid's."], "members": [{"member": "F", "note": "The bond may stay as a dative one, so this is an addition across it.", "r²SCAN+rVV10": -0.44, "CCSD(T) on a cluster": -0.34, "HSE06-D3(BJ)": -0.34, "rev-vdW-DF2": -0.37, "RPBE": -0.01, "ωB97M-V on a cluster": -0.36}, {"member": "Cl", "note": "The bond may stay as a dative one, so this is an addition across it.", "r²SCAN+rVV10": -0.15, "CCSD(T) on a cluster": -0.14, "HSE06-D3(BJ)": -0.17, "rev-vdW-DF2": -0.15, "RPBE": 0.03, "ωB97M-V on a cluster": -0.14}], "agreement": {"margin": 0.03, "all methods but CCSD(T) on a cluster and RPBE and ωB97M-V on a cluster": {"on_each_member's_sign": {"agree": 2, "disagree": 0}, "on_each_pair's_order": {"agree": 1, "disagree": 0}}, "all methods": {"on_each_member's_sign": {"agree": 0, "disagree": 0, "too_close_to_tell": 2}, "on_each_pair's_order": {"agree": 1, "disagree": 0}}, "HSE06-D3(BJ) against r²SCAN+rVV10": {"on_each_member's_sign": {"agree": 2, "disagree": 0}, "on_each_pair's_order": {"agree": 1, "disagree": 0}, "mean_difference": 0.04, "mean_absolute_difference_as_percent_of_the_mean_size": 20.3, "mean_absolute_difference_in_changes_between_members_as_percent_of_their_mean_size": 41.4}, "rev-vdW-DF2 against r²SCAN+rVV10": {"on_each_member's_sign": {"agree": 2, "disagree": 0}, "on_each_pair's_order": {"agree": 1, "disagree": 0}, "mean_difference": 0.035, "mean_absolute_difference_as_percent_of_the_mean_size": 11.9, "mean_absolute_difference_in_changes_between_members_as_percent_of_their_mean_size": 24.1}, "CCSD(T) on a cluster against r²SCAN+rVV10": {"on_each_member's_sign": {"agree": 2, "disagree": 0}, "on_each_pair's_order": {"agree": 1, "disagree": 0}, "mean_difference": 0.055, "mean_absolute_difference_as_percent_of_the_mean_size": 18.6, "mean_absolute_difference_in_changes_between_members_as_percent_of_their_mean_size": 31.0}, "RPBE against r²SCAN+rVV10": {"on_each_member's_sign": {"agree": 0, "disagree": 0, "too_close_to_tell": 2}, "on_each_pair's_order": {"agree": 1, "disagree": 0}, "mean_difference": 0.305, "mean_absolute_difference_as_percent_of_the_mean_size": 103.4, "mean_absolute_difference_in_changes_between_members_as_percent_of_their_mean_size": 86.2}, "ωB97M-V on a cluster against r²SCAN+rVV10": {"on_each_member's_sign": {"agree": 2, "disagree": 0}, "on_each_pair's_order": {"agree": 1, "disagree": 0}, "mean_difference": 0.045, "mean_absolute_difference_as_percent_of_the_mean_size": 15.3, "mean_absolute_difference_in_changes_between_members_as_percent_of_their_mean_size": 24.1}}}, {"quantity": "the reaction energy, in eV", "methods_and_checks": ["Plane-wave PAW DFT on slabs in VASP 6.6.1, with no zero-point terms. A learned potential proposed the structures, r²SCAN+rVV10 converged them, and any other method is a single point on those. Where 17 saddles from the same search were set against experiments, mostly for small molecules on silicon and metals, r²SCAN+rVV10's energy from the gas was off by 0.38 eV on average (70% of their mean size), and too low in 16. Against seven measured activation energies of eliminations from silanes, halodisilanes and germanes in the gas, r²SCAN+rVV10 with zero-point terms was off by 0.18 eV on average (8%), and missed our mark on the changes between like reactions (0.28 eV off, or about 100% of their mean size). On those molecules ωB97M-V (7%) and CCSD(T) (5%) met our marks. The highest step of one atom's removal didn't predict the measured activation energies of eight whole etches of Si and SiO₂, and missed our mark. Three of those, all by halogens or their atoms, had a stage for which no path to a stable product was found, and the other five were off by 0.8 eV on average (about 80%). These checks, and any counts of repeated searches, are from calculations in our DFT code, another code. The quickest 26 of 28 steps that were searched afresh in both codes had the same sort of outcome, though in one a search found only a part of the path. Their r²SCAN+rVV10 barriers and other energies differed by a mean 0.018 eV (under 2%), and by at most 0.05 eV but for two reaction energies (0.13 and 0.28 eV), whose searches probably found different products. The other 2 weren't compared. RPBE has no dispersion term, so can put a state that dispersion binds, as it does a large adsorbed molecule, far too high. The methods' agreement is therefore also counted without it. A value “on a cluster” is a hybrid's on the slab, corrected to the named method on a cluster that is cut from it, and so isn't independent of that hybrid's."], "members": [{"member": "F", "note": "The bond may stay as a dative one, so this is an addition across it. It's to the lowest product found. The path's own is +0.23 eV in r²SCAN+rVV10.", "r²SCAN+rVV10": -0.02, "HSE06-D3(BJ)": 0.14, "rev-vdW-DF2": 0.03, "RPBE": 0.5}, {"member": "Cl", "note": "The bond may stay as a dative one, so this is an addition across it. It's to the lowest product found. The path's own is +1.07 eV in r²SCAN+rVV10.", "r²SCAN+rVV10": 0.96, "HSE06-D3(BJ)": 0.92, "rev-vdW-DF2": 0.82, "RPBE": 1.65}], "agreement": {"margin": 0.03, "all methods but RPBE": {"on_each_member's_sign": {"agree": 1, "disagree": 0, "too_close_to_tell": 1}, "on_each_pair's_order": {"agree": 1, "disagree": 0}}, "all methods": {"on_each_member's_sign": {"agree": 1, "disagree": 0, "too_close_to_tell": 1}, "on_each_pair's_order": {"agree": 1, "disagree": 0}}, "HSE06-D3(BJ) against r²SCAN+rVV10": {"on_each_member's_sign": {"agree": 1, "disagree": 0, "too_close_to_tell": 1}, "on_each_pair's_order": {"agree": 1, "disagree": 0}, "mean_difference": 0.06, "mean_absolute_difference_as_percent_of_the_mean_size": 20.4, "mean_absolute_difference_in_changes_between_members_as_percent_of_their_mean_size": 20.4}, "rev-vdW-DF2 against r²SCAN+rVV10": {"on_each_member's_sign": {"agree": 1, "disagree": 0, "too_close_to_tell": 1}, "on_each_pair's_order": {"agree": 1, "disagree": 0}, "mean_difference": -0.045, "mean_absolute_difference_as_percent_of_the_mean_size": 19.4, "mean_absolute_difference_in_changes_between_members_as_percent_of_their_mean_size": 19.4}, "RPBE against r²SCAN+rVV10": {"on_each_member's_sign": {"agree": 1, "disagree": 0, "too_close_to_tell": 1}, "on_each_pair's_order": {"agree": 1, "disagree": 0}, "mean_difference": 0.605, "mean_absolute_difference_as_percent_of_the_mean_size": 123.5, "mean_absolute_difference_in_changes_between_members_as_percent_of_their_mean_size": 17.3}}}]}